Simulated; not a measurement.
{"formula": "Cs2KBO3", "space_group": "C2", "property": "relaxed structure and formation energy", "method": {"name": "r²SCAN", "program": "dft", "known_error": "On oxides and halides in our tests, it missed measured formation enthalpies by 0.07 eV per atom and volumes by 1% on average. Its competing phases and elements may have used any of our builds. Put on one zero, their energies agreed within 0.13 meV per atom in nine of ten, but about one magnetic run in fifty ended in another state."}, "notes": ["The hull is built from a list of measured and predicted phases of these elements, in the same method. Most of those were relaxed by a learned potential and then loosely by DFT, which in a few left the potential's cell as it was.", "A label such as Cs1 counts that element's sites, in the structure's order.", "The formation energy is relative to bcc Cs, bcc K, α-rhombohedral B and O₂ molecules.", "Our list of phases has no other structure of this formula, so none was compared.", "The gap in r²SCAN is typically 20 to 30% too narrow, by our tests."], "values": {"formation_energy_eV_per_atom": -2.05, "energy_above_hull_meV_per_atom": 18, "cohesive_energy_eV_per_atom": 4.47, "band_gap_eV": 3.11, "gap_is_direct": true, "least_direct_gap_eV": 3.11, "density_g_per_cm3": 4.08, "volume_Å3_per_atom": 21.12, "magnetic_order": "none", "dimensions_of_bonding": 3, "is_polar": true, "nearest_neighbours_Å": {"B–O": 1.39, "K–O": 2.61, "Cs–O": 2.88}, "neighbours": {"Cs1": "6 O (2 at 2.93, 2 at 3.03 and 2 at 3.34 Å) [2 more O at 3.99 Å]", "Cs2": "6 O (2 at 3.12, 2 at 3.21 and 2 at 3.28 Å)", "Cs3": "6 O at 2.88 to 3.47 Å and 1 K at 3.44 Å", "K": "5 O at 2.61 to 2.83 Å", "B": "3 O (1 at 1.39 and 2 at 1.40 Å)", "O1": "1 B at 1.40 Å, 2 K at 2.71 and 2.83 Å and 5 Cs at 3.21 to 3.47 Å", "O2": "1 B at 1.40 Å, 2 K at 2.61 and 2.63 Å and 3 Cs (1 at 2.93, 1 at 2.97 and 1 at 3.28 Å)", "O3": "1 B at 1.39 Å, 1 K at 2.74 Å and 4 Cs (1 at 2.88, 2 at 3.03 and 1 at 3.12 Å)"}, "shortest_distances_of_other_pairs_Å": {"K–B": 3.01, "Cs–B": 3.19, "K–K": 3.2, "Cs–Cs": 3.77}, "lowest_mixture_of_other_formulas": [{"formula": "CsK2BO3", "space_group": "Pmmn", "share_of_atoms": 0.5, "formation_energy_eV_per_atom": -2.088, "structure_is_from": "OQMD"}, {"formula": "Cs3BO3", "space_group": "Cmcm", "share_of_atoms": 0.5, "formation_energy_eV_per_atom": -2.049, "structure_is_from": "our own calculations"}], "energy_above_that_mixture_meV_per_atom": 18}, "structure": {"cell": {"a": 10.491, "b": 7.115, "c": 8.099, "beta": 101.94}, "sites": [["Cs", "2a", 0, 0, 0], ["Cs", "2b", 0, 0.338, 0.5], ["Cs", "4c", 0.1753, 0.8145, 0.6287], ["K", "4c", 0.1326, 0.4947, 0.9313], ["B", "4c", 0.2052, 0.7378, 0.2405], ["O", "4c", 0.096, 0.6286, 0.2478], ["O", "4c", 0.1961, 0.1642, 0.8328], ["O", "4c", 0.2177, 0.9211, 0.3018]], "relaxed_in": "r²SCAN", "before_relaxation": {"source": "a calculated one from the Open Quantum Materials Database", "space_group": "C2", "cell": {"a": 10.233, "b": 7.006, "c": 8.089, "beta": 100.8}, "sites": [["Cs", "2a", 0, 0, 0], ["Cs", "2b", 0, 0.3131, 0.5], ["Cs", "4c", 0.1711, 0.7998, 0.6322], ["K", "4c", 0.1361, 0.4814, 0.9326], ["B", "4c", 0.1961, 0.7249, 0.2436], ["O", "4c", 0.0868, 0.6072, 0.252], ["O", "4c", 0.1992, 0.1538, 0.829], ["O", "4c", 0.2032, 0.9128, 0.3033]]}}, "notes_on_the_results": {"notes": ["DFT reaches this structure both by itself and after a learned potential has taken the relaxation's first steps. No distortion of lower symmetry was looked for, except any that an order of spins or orbitals brings, so the crystal may be unstable against one.", "No moments survive from a start with parallel spins.", "The band gap is direct, at Γ."]}, "run_times": {"relaxation_and_ground_state": ["The learned potential PET-MAD, first guess at the structure, which DFT may not use (14 atoms): 16 s on 4 vCPUs (Intel Xeon).", "r²SCAN single point, 2 runs (14 atoms, 36 k-points, spin-polarised): 18 s each on 4 vCPUs (Intel Xeon).", "r²SCAN single point (14 atoms, 144 k-points): 15 s on 16 vCPUs (Intel Xeon).", "r²SCAN relaxation (14 atoms, 36 k-points, 5 steps): 7 s on 16 vCPUs (Intel Xeon).", "r²SCAN relaxation (14 atoms, 24 k-points, 5 steps): 14 s on 4 vCPUs (Intel Xeon).", "r²SCAN single point with band energies (14 atoms, 36 k-points, bands at 77 k-points): 10 s on 16 vCPUs (Intel Xeon).", "r²SCAN single point with band energies (14 atoms, 36 k-points, bands at 5 k-points): 11 s on 4 vCPUs (Intel Xeon).", "Together these used 14 vCPU-minutes."]}}